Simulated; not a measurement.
{"material": "amorphous Ta₀.₇Mg₀.₃O₂.₀₅ on monolayer WSe₂", "family": "amorphous insulators on monolayer channels", "design": {"channel": "WSe2", "host": "Ta", "guest": "Mg", "share": 0.3, "nitrogen": 0}, "what": "one periodic stack of amorphous Ta₀.₇Mg₀.₃O₂.₀₅ and monolayer WSe₂, with two interfaces", "formula": "Mg12Ta28W12H8O86Se24", "method": "A stack is periodic, with one perfect trigonal prismatic sheet of 12 formula units between the two faces of a film of the insulator. The film was melted and quenched alone by the learned potential PET-MAD, with every mass set to 25 u, and four hydrogens on each face, which extra anions balance (two H₂O in an oxide). Restraints kept it within 21 Å, the anions apart, and each hydrogen on an anion near its face. That potential, with D3's dispersion, laid the sheet on the film and set the stack's height. Then r²SCAN+rVV10 relaxed its atoms for up to about eight steps at Γ, and r²SCAN at one other k-point lined up the sheet and the film's middle by the potentials at their atoms. The insulator's edges are medians over 6 cells of the glass alone, which PET-MAD quenched and r²SCAN relaxed. They are from PBE0 with 1/ε∞ of exact exchange, in one snapshot of PET-MAD's zero-point and 300 K vibrations. The sheet is cut from the 2H crystal, as r²SCAN+rVV10 relaxes that. Its edges are the free sheet's in HSE06, each moved as spin–orbit coupling moves r²SCAN's. The code is our DFT code, but for the crystal, the spin–orbit shifts and the glass's ε∞, which are VASP's.", "check_against_measurements": {"summary": "This method failed its check, against 20 barriers for holes by photoemission on MoS₂ and WS₂ of one or more layers. A change of insulator was 1.31 eV off (root mean square), where 0.5 was allowed and predicting no change gives 1.28. The values were 1.0 eV off, and the worst, one each of TiO₂ and ZnO, 2.5 eV. Three changes of channel on silica were 0.95 eV off, against 0.57. Six conduction edges by internal photoemission were from 0.4 eV too low to 1.4 eV too high. These figures are from before hydrogen was tethered to the anions in the melt. The channel's gap, which the barrier for electrons subtracts, is unchecked, as are the density, the permittivity and the bonds.", "properties": {}}, "caveats": ["The barriers rest on the dipoles of the film's faces, which the potential and the assumed amount of hydrogen set, and the standard errors leave that out. The potential feels no long-range field, and nothing keeps a film unpolarised. So a stack's barriers are for the film's middle, between faces whose own can differ by 2 eV. An insulator that is grown on a sheet may meet it quite differently, and its screening of the sheet's gap isn't included.", "A stack has a gap if r²SCAN gives it over 0.3 eV at its one k-point. The others are averaged in, and the mean is unsound if they are the majority.", "By our own rule, a cell is partly crystallised if its cations' strongest Bragg peak is over half a perfect crystal's. Glassy ones have 0.15 to 0.4 of it, and some lie between.", "The hybrid's gaps of these glasses can miss those of real films by about 2 eV either way. Silica's is 9.9 eV against a measured 8.9 (Afanas'ev and Stesmans, 2000).", "The quick quench leaves defects in some films, such as molecules of water, or silicon with under four anions."], "this_stack": {"electron_barrier_ev": 0.547, "hole_barrier_ev": 3.658, "r2scan_gap_at_one_k_point_ev": 1.968}, "mean_of_all_stacks": {"electron_barrier_ev": 0.788, "hole_barrier_ev": 3.415, "percent_with_a_gap": 100.0}, "partly_crystallised": false, "strongest_bragg_peak_of_the_cations": 0.224, "closest_pair_across_without_hydrogen": {"atoms": "Se–O", "angstrom": 3.05}, "hydrogens_on_no_anion": 0, "oxygens_with_two_or_more_hydrogens": 1, "quench_ps": 14.1, "structure_from_learned_potential": {"lattice_angstrom": [[11.424, 0.0, 0.0], [-5.712, 9.894, 0.0], [0.0, 0.0, 25.72]], "sites_fractional": [["W", 0.1543, 0.6477, 0.0607], ["Se", 0.8221, 0.3151, 0.9961], ["Se", 0.8207, 0.3148, 0.1255], ["W", 0.322, 0.9823, 0.0603], ["Se", 0.9883, 0.6483, 0.9961], ["Se", 0.9877, 0.6481, 0.1252], ["W", 0.1546, 0.1489, 0.0612], ["Se", 0.8214, 0.8155, 0.9965], ["Se", 0.8211, 0.8148, 0.1253], ["W", 0.3209, 0.4813, 0.0612], ["Se", 0.9882, 0.1484, 0.9964], ["Se", 0.9877, 0.1479, 0.126], ["W", 0.489, 0.8156, 0.06], ["Se", 0.1544, 0.481, 0.9964], ["Se", 0.1543, 0.4823, 0.1259], ["W", 0.4861, 0.3136, 0.0609], ["Se", 0.1547, 0.9821, 0.9962], ["Se", 0.1546, 0.9809, 0.125], ["W", 0.6537, 0.649, 0.0609], ["Se", 0.3208, 0.3148, 0.9963], ["Se", 0.3211, 0.3147, 0.1259], ["W", 0.8212, 0.9824, 0.061], ["Se", 0.4874, 0.6473, 0.9959], ["Se", 0.4877, 0.6496, 0.1251], ["W", 0.6545, 0.1483, 0.0605], ["Se", 0.3209, 0.8145, 0.9957], ["Se", 0.3231, 0.8156, 0.1241], ["W", 0.822, 0.4815, 0.0607], ["Se", 0.4881, 0.1487, 0.9955], ["Se", 0.4876, 0.1481, 0.1255], ["W", 0.9879, 0.8145, 0.0608], ["Se", 0.6534, 0.4808, 0.9972], ["Se", 0.6542, 0.4813, 0.1247], ["W", 0.988, 0.3146, 0.0612], ["Se", 0.6555, 0.9825, 0.9957], ["Se", 0.6543, 0.9818, 0.1252], ["O", 0.85, 0.4565, 0.5306], ["Mg", 0.93, 0.9555, 0.3843], ["Ta", 0.0205, 0.1837, 0.5794], ["O", 0.142, 0.9073, 0.5376], ["O", 0.1877, 0.8251, 0.3335], ["Ta", 0.1986, 0.0647, 0.4862], ["O", 0.8005, 0.2711, 0.7308], ["O", 0.4809, 0.5865, 0.329], ["O", 0.3691, 0.9756, 0.2657], ["O", 0.1999, 0.0741, 0.2514], ["Ta", 0.1575, 0.1643, 0.3077], ["O", 0.769, 0.5885, 0.7002], ["O", 0.0847, 0.9665, 0.4363], ["O", 0.8581, 0.058, 0.5424], ["O", 0.6557, 0.0293, 0.7495], ["O", 0.1561, 0.7776, 0.2213], ["O", 0.611, 0.1287, 0.6344], ["O", 0.1924, 0.3056, 0.6182], ["Ta", 0.6119, 0.1636, 0.7108], ["O", 0.3517, 0.7429, 0.3584], ["O", 0.8783, 0.4334, 0.6343], ["O", 0.2645, 0.2957, 0.8029], ["Ta", 0.1244, 0.8893, 0.2699], ["O", 0.5918, 0.297, 0.4843], ["Ta", 0.7215, 0.7382, 0.4508], ["O", 0.5534, 0.7308, 0.4277], ["Ta", 0.3324, 0.514, 0.6407], ["O", 0.517, 0.3381, 0.2417], ["O", 0.3507, 0.7196, 0.5053], ["Mg", 0.1446, 0.633, 0.3718], ["O", 0.865, 0.7535, 0.4035], ["Ta", 0.0822, 0.8937, 0.6069], ["Mg", 0.7504, 0.0181, 0.2995], ["O", 0.4328, 0.0767, 0.3737], ["O", 0.3017, 0.1408, 0.7269], ["O", 0.442, 0.984, 0.707], ["Mg", 0.5671, 0.7801, 0.6908], ["O", 0.4973, 0.9486, 0.843], ["O", 0.045, 0.6053, 0.721], ["O", 0.8796, 0.0213, 0.7918], ["O", 0.0842, 0.4423, 0.374], ["Ta", 0.4565, 0.8987, 0.7748], ["O", 0.6063, 0.3207, 0.6884], ["O", 0.7644, 0.8531, 0.7027], ["O", 0.2989, 0.0885, 0.6193], ["O", 0.75, 0.7201, 0.5188], ["Ta", 0.7693, 0.3131, 0.4786], ["O", 0.6538, 0.4676, 0.5983], ["O", 0.1591, 0.7453, 0.4417], ["Mg", 0.7419, 0.0316, 0.4765], ["O", 0.4092, 0.5802, 0.5729], ["O", 0.7219, 0.8468, 0.3383], ["Mg", 0.7974, 0.6027, 0.5535], ["O", 0.0045, 0.8425, 0.752], ["Mg", 0.5623, 0.1436, 0.8576], ["O", 0.8288, 0.1839, 0.3396], ["O", 0.6367, 0.8202, 0.874], ["Mg", 0.3906, 0.9837, 0.6355], ["O", 0.1228, 0.1465, 0.5263], ["O", 0.1037, 0.1888, 0.711], ["O", 0.5363, 0.4163, 0.796], ["O", 0.6002, 0.3806, 0.3507], ["O", 0.3852, 0.7039, 0.6472], ["Ta", 0.7186, 0.0545, 0.5901], ["O", 0.4814, 0.7603, 0.7597], ["Ta", 0.5317, 0.7519, 0.3568], ["O", 0.8805, 0.1475, 0.6312], ["O", 0.6261, 0.11, 0.4499], ["Ta", 0.7758, 0.5476, 0.377], ["Ta", 0.9661, 0.2659, 0.3859], ["O", 0.5885, 0.5914, 0.2403], ["O", 0.2658, 0.479, 0.7158], ["O", 0.7797, 0.9343, 0.2396], ["Ta", 0.6118, 0.4899, 0.666], ["Ta", 0.528, 0.4479, 0.3006], ["Ta", 0.3904, 0.927, 0.3293], ["O", 0.6076, 0.8899, 0.6266], ["O", 0.3982, 0.3626, 0.6637], ["O", 0.532, 0.6024, 0.6675], ["Mg", 0.7634, 0.7614, 0.2688], ["O", 0.3353, 0.3184, 0.3144], ["Ta", 0.2467, 0.1866, 0.6629], ["Ta", 0.1232, 0.781, 0.73], ["O", 0.345, 0.9955, 0.4842], ["Ta", 0.015, 0.4844, 0.5855], ["O", 0.7182, 0.7173, 0.8033], ["O", 0.7984, 0.4035, 0.4172], ["Ta", 0.8256, 0.1603, 0.786], ["O", 0.2584, 0.8219, 0.7777], ["O", 0.7789, 0.6283, 0.8867], ["O", 0.6527, 0.3361, 0.8764], ["O", 0.8096, 0.9324, 0.4412], ["O", 0.0692, 0.9686, 0.3337], ["O", 0.9499, 0.8059, 0.2509], ["O", 0.0566, 0.1663, 0.3771], ["O", 0.726, 0.604, 0.3155], ["Ta", 0.7022, 0.4834, 0.8367], ["O", 0.0178, 0.3366, 0.552], ["O", 0.72, 0.1935, 0.547], ["Ta", 0.2362, 0.7886, 0.5069], ["O", 0.6627, 0.5527, 0.4319], ["Mg", 0.8536, 0.4706, 0.7169], ["O", 0.5357, 0.1755, 0.7765], ["O", 0.0545, 0.0389, 0.625], ["O", 0.9232, 0.7425, 0.6038], ["Ta", 0.4789, 0.1414, 0.4431], ["O", 0.6047, 0.9134, 0.5337], ["O", 0.8858, 0.2372, 0.4551], ["Mg", 0.6984, 0.3177, 0.598], ["Ta", 0.456, 0.7709, 0.5735], ["O", 0.8287, 0.4957, 0.7924], ["Mg", 0.058, 0.8087, 0.3908], ["O", 0.7532, 0.1686, 0.8451], ["O", 0.342, 0.2025, 0.4501], ["O", 0.3747, 0.1429, 0.8514], ["O", 0.5575, 0.9272, 0.3199], ["O", 0.0101, 0.3138, 0.7898], ["O", 0.3568, 0.8668, 0.5772], ["O", 0.0985, 0.6579, 0.5518], ["Ta", 0.3973, 0.2321, 0.7922], ["Ta", 0.1626, 0.3299, 0.7566], ["O", 0.9606, 0.6156, 0.3635], ["O", 0.1571, 0.5109, 0.6262], ["Ta", 0.8456, 0.8574, 0.7615], ["O", 0.174, 0.8505, 0.6608], ["O", 0.0504, 0.201, 0.2713], ["H", 0.8629, 0.9906, 0.2216], ["H", 0.4631, 0.2411, 0.2452], ["H", 0.587, 0.5517, 0.2072], ["H", 0.2496, 0.8032, 0.2176], ["H", 0.7112, 0.8832, 0.8952], ["H", 0.6761, 0.7454, 0.8322], ["H", 0.5857, 0.8661, 0.865], ["H", 0.7581, 0.608, 0.9231]]}, "structure_after_r2scan": {"lattice_angstrom": [[11.424, 0.0, 0.0], [-5.712, 9.894, 0.0], [0.0, 0.0, 25.72]], "sites_fractional": [["W", 0.1523, 0.6334, 0.058], ["Se", 0.8202, 0.3008, 0.9932], ["Se", 0.8193, 0.3006, 0.1233], ["W", 0.3197, 0.9671, 0.0575], ["Se", 0.9861, 0.6335, 0.9929], ["Se", 0.9855, 0.6329, 0.1231], ["W", 0.1527, 0.1337, 0.0582], ["Se", 0.8195, 0.8021, 0.994], ["Se", 0.8201, 0.8002, 0.1232], ["W", 0.3195, 0.4668, 0.0583], ["Se", 0.9859, 0.1338, 0.9935], ["Se", 0.9869, 0.1342, 0.1238], ["W", 0.487, 0.8005, 0.0577], ["Se", 0.1525, 0.4663, 0.9934], ["Se", 0.1528, 0.4675, 0.1233], ["W", 0.4853, 0.2999, 0.058], ["Se", 0.1525, 0.967, 0.993], ["Se", 0.1531, 0.9668, 0.1226], ["W", 0.6523, 0.634, 0.0585], ["Se", 0.3188, 0.3002, 0.9931], ["Se", 0.3193, 0.3, 0.1234], ["W", 0.8198, 0.9682, 0.0589], ["Se", 0.486, 0.6328, 0.9932], ["Se", 0.4858, 0.6342, 0.1233], ["W", 0.6531, 0.1344, 0.0581], ["Se", 0.3196, 0.7998, 0.9928], ["Se", 0.3208, 0.8006, 0.122], ["W", 0.8196, 0.4671, 0.0581], ["Se", 0.4868, 0.1342, 0.9927], ["Se", 0.4856, 0.1335, 0.1229], ["W", 0.9863, 0.7999, 0.0581], ["Se", 0.6521, 0.4672, 0.9938], ["Se", 0.6524, 0.4664, 0.123], ["W", 0.9859, 0.3001, 0.0585], ["Se", 0.6539, 0.9681, 0.9934], ["Se", 0.6521, 0.9676, 0.1233], ["O", 0.8481, 0.4667, 0.5335], ["Mg", 0.9415, 0.9595, 0.3952], ["Ta", 0.0343, 0.2039, 0.5758], ["O", 0.1591, 0.9273, 0.5384], ["O", 0.1812, 0.8144, 0.331], ["Ta", 0.2189, 0.0834, 0.4844], ["O", 0.8128, 0.2853, 0.7324], ["O", 0.4636, 0.5458, 0.3414], ["O", 0.3833, 0.9605, 0.2627], ["O", 0.177, 0.0445, 0.2531], ["Ta", 0.1386, 0.1386, 0.3088], ["O", 0.7794, 0.6101, 0.7014], ["O", 0.0932, 0.9736, 0.4395], ["O", 0.8694, 0.0755, 0.5402], ["O", 0.6661, 0.0463, 0.7512], ["O", 0.1499, 0.7715, 0.2203], ["O", 0.6287, 0.1502, 0.6342], ["O", 0.2009, 0.3242, 0.6184], ["Ta", 0.626, 0.1784, 0.7105], ["O", 0.3325, 0.7142, 0.3523], ["O", 0.8936, 0.4557, 0.6342], ["O", 0.2792, 0.317, 0.8003], ["Ta", 0.0968, 0.8595, 0.2707], ["O", 0.5953, 0.311, 0.4847], ["Ta", 0.7077, 0.7399, 0.4534], ["O", 0.5357, 0.724, 0.4315], ["Ta", 0.3401, 0.5307, 0.6411], ["O", 0.5205, 0.3011, 0.2575], ["O", 0.3639, 0.7424, 0.5057], ["Mg", 0.1338, 0.623, 0.3675], ["O", 0.8662, 0.7535, 0.4121], ["Ta", 0.0898, 0.9138, 0.6056], ["Mg", 0.7369, 0.9856, 0.3031], ["O", 0.4131, 0.0523, 0.3726], ["O", 0.3022, 0.1482, 0.7266], ["O", 0.4589, 0.9978, 0.7041], ["Mg", 0.5708, 0.7971, 0.6918], ["O", 0.5031, 0.9666, 0.8444], ["O", 0.0561, 0.6268, 0.7219], ["O", 0.8761, 0.0248, 0.7954], ["O", 0.063, 0.4305, 0.3672], ["Ta", 0.4643, 0.9212, 0.7761], ["O", 0.6203, 0.3376, 0.6908], ["O", 0.7677, 0.8686, 0.7046], ["O", 0.3061, 0.1076, 0.6199], ["O", 0.7318, 0.7244, 0.5219], ["Ta", 0.7654, 0.3199, 0.4805], ["O", 0.6592, 0.4829, 0.6027], ["O", 0.1711, 0.7574, 0.4408], ["Mg", 0.7354, 0.0426, 0.4734], ["O", 0.4173, 0.597, 0.5736], ["O", 0.6941, 0.8005, 0.3395], ["Mg", 0.7955, 0.6162, 0.5554], ["O", 0.007, 0.8596, 0.7523], ["Mg", 0.5681, 0.1628, 0.8594], ["O", 0.8151, 0.156, 0.3416], ["O", 0.63, 0.809, 0.872], ["Mg", 0.3953, 0.0016, 0.6357], ["O", 0.1405, 0.1632, 0.5272], ["O", 0.1118, 0.2099, 0.7124], ["O", 0.5481, 0.4293, 0.7858], ["O", 0.5726, 0.3407, 0.3713], ["O", 0.3945, 0.7227, 0.6473], ["Ta", 0.7318, 0.07, 0.5893], ["O", 0.4866, 0.7805, 0.7613], ["Ta", 0.5084, 0.7192, 0.3597], ["O", 0.8949, 0.1668, 0.6289], ["O", 0.6267, 0.1345, 0.444], ["Ta", 0.7837, 0.5579, 0.3847], ["Ta", 0.9566, 0.2548, 0.3841], ["O", 0.5545, 0.5478, 0.2505], ["O", 0.2698, 0.5006, 0.7151], ["O", 0.7522, 0.893, 0.2433], ["Ta", 0.6182, 0.5049, 0.6706], ["Ta", 0.5092, 0.4095, 0.3106], ["Ta", 0.3839, 0.9086, 0.3271], ["O", 0.6193, 0.9063, 0.6264], ["O", 0.4028, 0.3784, 0.667], ["O", 0.5385, 0.6183, 0.6694], ["Mg", 0.7337, 0.7205, 0.2726], ["O", 0.3193, 0.2848, 0.3179], ["Ta", 0.2505, 0.2025, 0.6639], ["Ta", 0.1287, 0.8023, 0.73], ["O", 0.3541, 0.0188, 0.4801], ["Ta", 0.0258, 0.506, 0.583], ["O", 0.712, 0.7117, 0.8016], ["O", 0.8117, 0.4234, 0.4205], ["Ta", 0.8349, 0.1734, 0.7893], ["O", 0.2684, 0.8518, 0.7764], ["O", 0.7872, 0.6467, 0.8843], ["O", 0.6569, 0.3595, 0.8703], ["O", 0.7967, 0.9329, 0.4398], ["O", 0.0495, 0.9478, 0.337], ["O", 0.9209, 0.7674, 0.2555], ["O", 0.0549, 0.1609, 0.3802], ["O", 0.71, 0.5575, 0.3198], ["Ta", 0.7109, 0.5081, 0.8313], ["O", 0.0294, 0.3568, 0.5494], ["O", 0.7272, 0.2058, 0.5462], ["Ta", 0.2525, 0.8159, 0.5045], ["O", 0.6529, 0.5574, 0.4339], ["Mg", 0.8663, 0.4875, 0.716], ["O", 0.5348, 0.1765, 0.775], ["O", 0.0619, 0.0585, 0.6253], ["O", 0.9297, 0.7638, 0.6006], ["Ta", 0.4952, 0.1875, 0.4257], ["O", 0.6152, 0.9309, 0.5334], ["O", 0.8802, 0.2393, 0.4532], ["Mg", 0.7135, 0.3389, 0.5984], ["Ta", 0.4649, 0.7889, 0.574], ["O", 0.8416, 0.5163, 0.7906], ["Mg", 0.0677, 0.8175, 0.393], ["O", 0.7594, 0.1854, 0.8467], ["O", 0.346, 0.2204, 0.4422], ["O", 0.3834, 0.1638, 0.8508], ["O", 0.5501, 0.9053, 0.3281], ["O", 0.019, 0.3246, 0.7938], ["O", 0.3685, 0.8863, 0.5779], ["O", 0.1084, 0.6771, 0.5485], ["Ta", 0.4051, 0.2462, 0.7901], ["Ta", 0.1723, 0.3523, 0.7574], ["O", 0.9637, 0.6295, 0.3648], ["O", 0.1683, 0.5314, 0.6233], ["Ta", 0.8434, 0.8632, 0.7634], ["O", 0.1776, 0.8687, 0.6602], ["O", 0.032, 0.1803, 0.2747], ["H", 0.82, 0.9385, 0.2171], ["H", 0.4544, 0.2129, 0.2444], ["H", 0.5537, 0.5071, 0.2175], ["H", 0.2473, 0.8144, 0.2171], ["H", 0.6861, 0.8473, 0.9026], ["H", 0.6713, 0.7418, 0.8309], ["H", 0.5818, 0.8592, 0.8664], ["H", 0.7938, 0.6175, 0.9189]]}, "definitions": "The barrier for holes is the channel's valence edge less the insulator's, and that for electrons is the insulator's conduction edge less the channel's. By our own rule, the glass's valence edge passes over one filled level for every 20 anions, which in oxides usually puts it 0.2 to 0.7 eV under the highest, and with nitrogen can put it further. Its conduction edge passes over up to as many empty levels that are spread over fewer than ten atoms.", "run_times": ["r²SCAN and HSE06 on the channel in our DFT code, 2 runs (3 to 12 atoms): 24 to 45 s each on 16 vCPUs (AMD EPYC, Intel Xeon).", "melt, quench and vibrations of the glass with PET-MAD, 6 runs (104 atoms): 2,149 to 2,491 s each on 4 vCPUs (AMD EPYC).", "r²SCAN relaxation of the glass in our DFT code, 6 runs (104 atoms): 191 to 600 s each on 16 vCPUs (AMD EPYC, Intel Xeon).", "levels of the glass in our DFT code, once with HSE06 and twice with dielectric-dependent PBE0, 6 runs (104 atoms): 211 to 455 s each on 16 vCPUs (AMD EPYC, Intel Xeon).", "melt and quench of the film with PET-MAD, 16 runs (134 atoms): 938 to 2,247 s each on 4 vCPUs (AMD EPYC, Intel Xeon).", "relaxation of the sheet on the film with PET-MAD and D3, 16 runs (170 atoms): 313 to 1,190 s each on 4 vCPUs (AMD EPYC, Intel Xeon).", "r²SCAN+rVV10 relaxation of the stack in our DFT code, 16 runs (170 atoms): 83 to 154 s each on 16 vCPUs (AMD EPYC)."]}